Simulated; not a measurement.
{"formula": "ZnBeTe2", "space_group": "Cm", "property": "electric field gradients and quadrupole couplings", "method": {"name": "r²SCAN+rVV10", "program": "dft", "known_error": "In our tests on 74 crystals, 83 quadrupole couplings of various elements lay typically 10% from the measured ones, and within 25% four times in five, though small ones can be far off."}, "notes": ["The gradients are for atoms at rest. Vzz is the tensor's principal value of largest size. A coupling is the size of eQVzz/h, for the isotope's tabulated quadrupole moment Q (Stone, IAEA, INDC(NDS)-0833, 2021). A site's number counts its element's sites in the structure's order.", "Spin–orbit coupling is left out, which can move the gradients at and beside Te. In our tests it moved some heavy elements' by next to nothing, and Bi's in Bi₂Se₃ by over half.", "The remaining notes are on the crystal's structure and ground state.", "The gap in r²SCAN+rVV10 is typically 20 to 30% too narrow, by our tests.", "With spin–orbit coupling a gap in r²SCAN+rVV10 is usually too narrow, so it needn't be nearer the real one than the gap without."], "caution": "Some of these results are doubtful; see the notes after them.", "structure": {"cell": {"a": 13.708, "b": 4.135, "c": 7.194, "beta": 99.76}, "sites": [["Zn", "2a", 0, 0, 0], ["Zn", "2a", 0.2452, 0, 0.7389], ["Be", "2a", 0.4945, 0, 0.4875], ["Be", "2a", 0.7491, 0, 0.249], ["Te", "2a", 0.1941, 0, 0.074], ["Te", "2a", 0.439, 0, 0.7916], ["Te", "2a", 0.6757, 0, 0.5368], ["Te", "2a", 0.9306, 0, 0.3193]], "relaxed_in": "r²SCAN+rVV10", "starting_structure": "a calculated one from the Alexandria database"}, "values": {"sites": {"Zn1": {"Vzz_1e21_V_per_m2": -0.61, "asymmetry": 0.05, "Vzz_axis": "at 52° to its shortest bond (to Te)", "isotope": "67Zn", "quadrupole_coupling_size_MHz": 1.8, "highest_NQR_line_MHz": 0.54}, "Zn2": {"Vzz_1e21_V_per_m2": -0.86, "asymmetry": 0.3, "Vzz_axis": "at 52° to its shortest bond (to Te)", "isotope": "67Zn", "quadrupole_coupling_size_MHz": 2.54, "highest_NQR_line_MHz": 0.75}, "Be1": {"Vzz_1e21_V_per_m2": -0.032, "asymmetry": 0.79, "isotope": "9Be", "quadrupole_coupling_size_MHz": 0.041, "highest_NQR_line_MHz": 0.023}, "Be2": {"Vzz_1e21_V_per_m2": -0.047, "asymmetry": 0.98, "isotope": "9Be", "quadrupole_coupling_size_MHz": 0.06, "highest_NQR_line_MHz": 0.034}, "Te1": {"Vzz_1e21_V_per_m2": -1.1, "asymmetry": 0.69}, "Te2": {"Vzz_1e21_V_per_m2": 3.1, "asymmetry": 0.6}, "Te3": {"Vzz_1e21_V_per_m2": 1.85, "asymmetry": 0.6}, "Te4": {"Vzz_1e21_V_per_m2": -2.75, "asymmetry": 0.2}}}, "ground_state": {"method": "r²SCAN+rVV10", "program": "dft", "energy_above_hull_meV_per_atom": 12, "magnetic_order": "none"}, "notes_on_the_results": {"notes": ["Where the asymmetry is near 1, Vzz's sign and axis say little."]}, "run_times": {"this_property": ["r²SCAN+rVV10 single point with electric field gradients (8 atoms, 192 k-points): 32 s on 4 vCPUs (AMD EPYC)."]}}